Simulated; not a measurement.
{"formula": "Am2Ge2O7", "space_group": "Fd-3m", "property": "effective masses", "method": {"name": "r²SCAN without spin–orbit coupling or phonons, as the bare bands' conductivity masses, averaged over each edge's carriers at 300 K", "program": "The DFT code and BoltzTraP2 26.3.1"}, "notes": ["The distance to the next band is the least at one k-point, among the states within 0.1 eV of the edge.", "A density-of-states mass is that of one band with both spins which would hold as many carriers.", "The moments are held in their order, which a real crystal may have lost at 300 K. Another order, even of nearly the same energy, can halve or double a heavy mass.", "In reality an actinide's 5f bands are much changed by spin–orbit coupling and by correlation, which are left out, so the figures for any edge that is made of them are only a rough guide.", "Coordinates of k are in the reciprocal axes of the conventional cell.", "The remaining notes are on the crystal's structure and ground state.", "Nearly all the compounds of Am from which the hull is built are copies of like elements' compounds, so a missing competing phase is likelier than usual.", "A partly filled 5f shell has several states in r²SCAN, and a calculation can end in one that is up to 0.1 eV per atom above the lowest, with another gap and another ranking of the magnetic orders. In our tests against measurement, r²SCAN bound trivalent americium too weakly, by about 0.8 eV for each Am atom, and tetravalent by 0.4. So it can make americium divalent where it really isn't.", "The ground state's moments on americium are the spins alone, without the orbital moments that spin–orbit coupling brings. In trivalent americium, the usual kind, the orbital moment cancels the spin, so americium may really have no moment.", "r²SCAN puts the filled 5f levels of americium too high and the empty ones too low, so the real gap may be much wider than r²SCAN's, as it was by 1.5 to 2 eV in our tests of three dioxides.", "The ground state's two gaps alone don't show whether spin–orbit coupling has inverted the bands.", "With spin–orbit coupling a gap in r²SCAN is usually too narrow, unless the bands are inverted, so it needn't be nearer the real one than the gap without.", "r²SCAN can choose the wrong magnetic order, or give one to a crystal that really has none."], "caution": "Some of these results are doubtful; see the notes after them.", "values": {"electron_mass_mₑ": 5.3, "electron_density_of_states_mass_mₑ": 5.8, "effective_density_of_conduction_states_at_300_K_per_cm3": 3.5e+20, "conduction_bottom_at": "Γ", "distance_to_the_next_conduction_band_of_its_spin_eV": 0.14, "distance_to_the_conduction_bottom_of_the_other_spin_eV": 0.4, "hole_mass_mₑ": 6.0, "hole_density_of_states_mass_mₑ": 16, "effective_density_of_valence_states_at_300_K_per_cm3": 1.6e+21, "valence_top_at": "near k = (0.34, 0.34, 0.07)", "distance_to_the_next_valence_band_of_its_spin_eV": 0.0, "distance_to_the_valence_top_of_the_other_spin_eV": 2.85}, "structure": {"origin_choice": 2, "cell": {"a": 10.105}, "sites": [["Am", "16c", 0, 0, 0], ["Ge", "16d", 0.5, 0.5, 0.5], ["O", "8a", 0.125, 0.125, 0.125], ["O", "48f", 0.4267, 0.125, 0.125]], "relaxed_in": "r²SCAN", "starting_structure": "a guess, made by putting other elements into another crystal's structure, with its cell estimated from like compounds, by learned potentials and a fit to DFT's volumes"}, "ground_state": {"method": "r²SCAN", "program": "dft", "energy_above_hull_meV_per_atom": 0, "magnetic_order": "ferromagnetic"}, "notes_on_the_results": {"notes": ["The conduction band comes within 0.02 eV of its bottom at L too.", "The valence band comes within 0.02 eV of its top at L too.", "HSE06 puts the valence top at Γ, so the holes' masses may differ from these.", "The gap of these bands, 0.39 eV, is well under HSE06's, 2.07, so their edges may be other states than the real ones, or have other shapes."], "on_the_method": {"known_error": "We have no test on magnets or on bands as narrow as its electrons' and holes', whose masses depend strongly on the functional, and whose real carriers often hop as small polarons."}}, "run_times": {"this_property": ["r²SCAN single point with band energies, 6 runs (22 atoms, 6×6×6 k-mesh, spin-polarised): from 30 s (bands at 1 k-point) to 3.4 min (bands at 320 k-points) on 16 vCPUs, summing to 7.5 min.", "BoltzTraP2, band interpolation and Boltzmann transport (22 atoms, 10 bands, 161 irreducible k-points): 6 s on 4 vCPUs (Intel Xeon).", "Together these used 2.0 vCPU-hours."]}}